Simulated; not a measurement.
{"material": "amorphous SiO₂/largely crystalline HfO₂ with an oxide layer of 50% Ba and 50% Po", "family": "dipole layers between amorphous silica and largely crystalline hafnia", "design": {"dopant": "Ba", "codopant": "Po", "share": 50}, "added_cations_1e14_per_cm2": {"Ba": 3.63, "Po": 3.63}, "method": "Learned potentials made this structure. NEP89 quenched the two films, and PET-MAD relaxed them, and then, with every mass set to 25 u, melted the middle of the stack at 5000 K, held it at 3200 K for 4.5 ps, cooled it to 1400 K in 9 ps and then to 100 K, and relaxed it. r²SCAN at 500 eV (PAW, Γ point, dipole correction) then relaxed it for up to 12 steps, towards 0.12 eV/Å. Atoms tagged 0 stayed where the potentials put them, and those tagged 2 moved as one body. The undoped stacks' and crystalline oxides' values were calculated beforehand in the DFT code, with the same PAW files. A threshold shift is the vacuum step of a blank, which is the same stack with a layer of HfO₂, less this stack's.", "check_against_measurements": "This method missed its check: for six elements, differences between mean shifts were 0.32 V off, where 0.25 was allowed and predicting no change gives 0.44. That supports a large change's direction, and not its size. The other quantities are unchecked. No measured shift was compared for Ba. No measured shift was compared for Po.", "limits": "There is no silicon channel, gate metal or fixed charge, and the layer was put at the interface by hand. The potentials have no explicit long-range electrostatics. PET-MAD's energies favour large dipoles more than r²SCAN's do, so it probably exaggerates differences between layers. The slab's free faces can set its gap. The melt's height is fixed by an assumed volume for each oxide, which the added thickness mostly repeats.", "note": "This is one small glass. Its step scatters from glass to glass by 0.6 to 1.2 V, depending on the layer, so only the mean of many is a prediction. A state's shares are as the DFT code divides it among the atoms, and another division would give other shares.", "zero_of_the_shifts": "The blank only adds HfO₂ to HfO₂, which should shift nothing, yet its vacuum step lies 0.26 ± 0.05 V from that of the stack with no layer, for an unknown cause. So the zero of these shifts is unsure by about that much, and those from the blank were mostly more negative than the measured ones.", "threshold_shift_of_all_cells_V": {"mean": -1.152, "standard_error": 0.073, "cells": 127, "mean_from_the_stack_with_no_layer": -0.888}, "r2SCAN": {"vacuum_step_hafnia_less_silica_eV": -0.876, "slab_gap_eV": 2.67, "highest_filled_state_shares": {"O": 0.94, "Si": 0.04, "Hf": 0.0, "Ba": 0.01, "Po": 0.01}, "lowest_empty_state_shares": {"O": 0.46, "Si": 0.0, "Hf": 0.04, "Ba": 0.02, "Po": 0.48}, "threshold_shift_V": -0.04, "largest_force_left_eV_per_angstrom": 1.416, "dopants": {"Ba": {"effective_coordination_number": 6.17, "oxygen_bond_angstrom": 2.735, "share_of_its_oxygens_on_Si": 0.46, "share_of_its_oxygens_on_Hf": 0.42}, "Po": {"effective_coordination_number": 4.27, "oxygen_bond_angstrom": 2.136, "share_of_its_oxygens_on_Si": 0.29, "share_of_its_oxygens_on_Hf": 0.36}}, "Si_O_Si_bridges": 42, "oxygens_on_one_Si": 12, "O_O_bonds": 0}, "structure_from_the_learned_potentials": {"cell_angstrom": [10.5, 10.5, 30.0], "elements": "O O O O O O O O O O Si O O Si O Si O Si Si Si O O Si O Si Si O O O O O O O O O Si Si Si Si O O O O Si Si Si Si O O O O O O Si O Si Si Si O Si Si O O O Si O O O O O O O O O Hf O O Hf O O O O Hf Hf O Hf Hf O O O O O O O Hf Hf Hf O O O Hf O O O O Hf O O O O O Hf Hf O O O O Hf O O O Hf Hf O O Hf Hf O O O Hf O Hf O O Hf Hf O Hf O Hf O O O Ba Po O O O Po Ba O Ba O O Po O O O Po O O Ba O", "tags": "11111101011001100110110011000111111010000000110010101101010001010100000021221212222211112112111112211221111222121222221121212211222221111121221111111111111111111111", "positions_angstrom": [[3.894, 4.538, 12.902], [3.617, 7.224, 12.479], [9.357, 9.857, 10.88], [1.217, 0.472, 10.155], [9.74, 5.34, 11.392], [10.145, 2.492, 10.841], [4.453, 9.65, 6.922], [0.244, 7.733, 11.673], [8.537, 1.467, 6.473], [8.42, 7.329, 10.431], [3.361, 5.68, 11.896], [7.376, 3.233, 5.16], [0.946, 4.693, 7.162], [5.765, 0.948, 12.503], [4.408, 0.494, 13.195], [6.876, 3.673, 9.084], [5.668, 2.308, 6.685], [4.427, 7.556, 16.718], [1.224, 2.156, 10.513], [7.638, 4.477, 6.201], [7.535, 4.724, 10.129], [7.018, 2.116, 9.522], [7.037, 1.801, 5.946], [3.736, 7.984, 8.981], [4.902, 3.538, 13.725], [10.34, 10.268, 9.654], [4.227, 7.091, 6.574], [0.634, 2.072, 6.754], [2.06, 8.692, 7.056], [7.132, 0.458, 13.305], [5.972, 4.466, 14.635], [4.144, 5.718, 10.463], [8.481, 8.392, 12.876], [7.167, 6.999, 15.09], [0.438, 6.073, 13.768], [10.15, 5.696, 7.186], [5.941, 6.113, 14.558], [1.544, 3.213, 7.492], [5.978, 0.838, 9.333], [6.539, 0.26, 5.569], [0.088, 8.867, 8.888], [5.784, 6.479, 8.551], [7.687, 3.846, 7.699], [4.573, 2.698, 7.811], [5.243, 7.628, 12.424], [4.804, 6.991, 9.718], [0.469, 8.68, 7.306], [9.09, 5.178, 6.061], [5.537, 7.904, 10.846], [5.279, 3.87, 8.726], [5.596, 8.75, 13.457], [10.352, 9.984, 6.53], [2.106, 2.216, 11.824], [9.203, 8.31, 11.485], [9.738, 0.863, 8.66], [0.436, 6.148, 12.199], [5.798, 6.813, 6.944], [8.803, 5.77, 10.136], [4.536, 1.378, 8.767], [9.944, 0.983, 7.06], [3.575, 8.362, 7.392], [5.95, 6.264, 12.922], [6.461, 5.6, 6.115], [5.876, 7.437, 17.522], [6.073, 9.755, 6.785], [5.795, 0.417, 10.912], [9.519, 5.755, 8.679], [6.605, 8.215, 6.633], [3.15, 3.108, 7.151], [6.627, 10.364, 8.201], [1.504, 2.949, 9.079], [10.481, 7.232, 6.789], [4.627, 1.385, 23.022], [1.234, 10.455, 18.986], [1.125, 8.106, 24.412], [1.122, 9.36, 22.829], [4.378, 10.29, 19.069], [6.374, 5.522, 23.311], [8.104, 5.185, 19.147], [1.127, 6.634, 23.024], [6.373, 4.147, 24.782], [8.121, 9.362, 22.829], [9.875, 5.523, 23.312], [4.627, 2.854, 24.413], [8.902, 9.065, 15.772], [1.138, 3.887, 20.592], [6.29, 6.317, 19.302], [9.773, 8.103, 20.775], [8.124, 6.637, 23.022], [7.524, 7.864, 19.585], [0.14, 3.809, 16.688], [1.128, 4.109, 22.832], [4.785, 7.436, 20.02], [6.37, 10.188, 21.167], [2.816, 6.67, 19.655], [1.006, 9.283, 20.654], [2.87, 1.06, 19.201], [2.877, 1.707, 24.839], [2.874, 4.148, 24.79], [6.47, 2.845, 20.478], [8.141, 3.929, 20.724], [9.87, 1.708, 24.839], [2.877, 6.958, 24.84], [4.69, 4.915, 19.047], [3.717, 8.964, 16.283], [7.407, 9.135, 14.411], [9.906, 5.272, 21.185], [6.374, 9.398, 24.787], [8.125, 1.39, 23.013], [4.625, 6.637, 23.02], [2.834, 0.115, 21.164], [9.872, 0.272, 23.312], [4.774, 3.836, 20.741], [6.374, 6.956, 24.839], [9.875, 6.958, 24.838], [4.631, 9.361, 22.827], [4.622, 4.11, 22.831], [2.874, 0.272, 23.312], [8.398, 10.13, 18.65], [0.003, 0.657, 13.247], [1.124, 1.385, 23.029], [4.52, 9.302, 20.732], [4.626, 8.106, 24.411], [9.895, 0.087, 21.212], [2.875, 9.399, 24.781], [8.125, 2.856, 24.408], [7.74, 8.734, 17.411], [6.362, 5.36, 21.179], [8.125, 4.114, 22.826], [6.379, 1.705, 24.836], [8.124, 8.107, 24.413], [9.873, 4.15, 24.783], [6.377, 0.27, 23.311], [2.697, 8.138, 21.004], [2.869, 5.241, 21.166], [9.872, 6.612, 19.432], [8.232, 9.549, 20.584], [2.297, 0.22, 14.769], [1.125, 2.858, 24.416], [3.333, 1.486, 17.212], [2.876, 5.52, 23.316], [9.87, 9.399, 24.784], [0.279, 1.128, 16.192], [1.111, 7.779, 19.132], [0.892, 9.007, 16.735], [1.09, 1.997, 14.455], [3.103, 2.739, 20.445], [3.269, 6.83, 17.616], [1.127, 5.31, 19.211], [4.239, 0.469, 15.603], [3.002, 4.203, 16.913], [4.595, 6.553, 15.398], [9.248, 5.516, 15.386], [4.01, 2.758, 14.828], [6.443, 9.702, 16.121], [10.159, 2.255, 17.852], [9.808, 2.929, 20.193], [9.262, 7.237, 17.631], [1.428, 2.658, 18.754], [8.987, 1.857, 12.417], [1.805, 5.552, 11.558], [9.64, 3.036, 13.922], [2.415, 9.811, 12.228], [5.781, 2.612, 12.678]]}, "structure_after_r2SCAN": {"cell_angstrom": [10.5, 10.5, 30.0], "elements": "O O O O O O O O O O Si O O Si O Si O Si Si Si O O Si O Si Si O O O O O O O O O Si Si Si Si O O O O Si Si Si Si O O O O O O Si O Si Si Si O Si Si O O O Si O O O O O O O O O Hf O O Hf O O O O Hf Hf O Hf Hf O O O O O O O Hf Hf Hf O O O Hf O O O O Hf O O O O O Hf Hf O O O O Hf O O O Hf Hf O O Hf Hf O O O Hf O Hf O O Hf Hf O Hf O Hf O O O Ba Po O O O Po Ba O Ba O O Po O O O Po O O Ba O", "tags": "11111101011001100110110011000111111010000000110010101101010001010100000021221212222211112112111112211221111222121222221121212211222221111121221111111111111111111111", "positions_angstrom": [[3.891, 4.535, 12.875], [3.576, 7.202, 12.427], [9.363, 9.866, 10.864], [1.228, 0.458, 10.118], [9.694, 5.352, 11.387], [10.281, 2.525, 10.928], [4.453, 9.65, 6.922], [0.208, 7.728, 11.727], [8.537, 1.467, 6.473], [8.427, 7.351, 10.368], [3.31, 5.657, 11.873], [7.376, 3.233, 5.16], [0.946, 4.693, 7.162], [5.748, 0.969, 12.465], [4.432, 0.538, 13.242], [6.876, 3.673, 9.084], [5.668, 2.308, 6.685], [4.263, 7.52, 16.48], [1.32, 2.137, 10.499], [7.638, 4.477, 6.201], [7.523, 4.725, 10.128], [7.019, 2.113, 9.527], [7.037, 1.801, 5.946], [3.736, 7.984, 8.981], [4.927, 3.536, 13.659], [10.352, 10.268, 9.642], [4.227, 7.091, 6.574], [0.634, 2.072, 6.754], [2.06, 8.692, 7.056], [7.137, 0.49, 13.216], [6.055, 4.457, 14.516], [4.056, 5.695, 10.418], [8.387, 8.385, 12.788], [7.082, 7.01, 15.044], [0.206, 5.997, 13.825], [10.15, 5.696, 7.186], [5.908, 6.094, 14.457], [1.544, 3.213, 7.492], [5.978, 0.838, 9.333], [6.539, 0.26, 5.569], [0.088, 8.867, 8.888], [5.784, 6.479, 8.551], [7.687, 3.846, 7.699], [4.573, 2.698, 7.811], [5.187, 7.619, 12.361], [4.77, 6.957, 9.699], [0.469, 8.68, 7.306], [9.09, 5.178, 6.061], [5.519, 7.874, 10.8], [5.279, 3.87, 8.726], [5.495, 8.764, 13.378], [10.352, 9.984, 6.53], [2.347, 2.13, 11.679], [9.187, 8.314, 11.445], [9.738, 0.863, 8.66], [0.358, 6.141, 12.254], [5.798, 6.813, 6.944], [8.781, 5.784, 10.121], [4.536, 1.378, 8.767], [9.944, 0.983, 7.06], [3.575, 8.362, 7.392], [5.944, 6.278, 12.834], [6.461, 5.6, 6.115], [5.683, 7.452, 17.317], [6.073, 9.755, 6.785], [5.77, 0.397, 10.898], [9.519, 5.755, 8.679], [6.605, 8.215, 6.633], [3.15, 3.108, 7.151], [6.627, 10.364, 8.201], [1.504, 2.949, 9.079], [10.481, 7.232, 6.789], [4.385, 1.422, 22.758], [0.922, 10.57, 18.698], [0.883, 8.144, 24.148], [0.88, 9.398, 22.565], [4.091, 10.287, 18.765], [6.132, 5.559, 23.048], [7.863, 5.193, 18.873], [0.885, 6.672, 22.76], [6.131, 4.184, 24.518], [7.879, 9.4, 22.565], [9.632, 5.561, 23.048], [4.384, 2.892, 24.15], [8.795, 9.048, 15.619], [0.872, 3.937, 20.339], [6.078, 6.338, 19.059], [9.578, 8.127, 20.582], [7.882, 6.675, 22.758], [7.38, 7.851, 19.34], [-0.001, 3.268, 16.408], [0.886, 4.146, 22.568], [4.577, 7.486, 19.775], [6.133, 10.201, 20.886], [2.606, 6.71, 19.408], [0.777, 9.315, 20.409], [2.646, 1.137, 18.987], [2.634, 1.744, 24.576], [2.632, 4.185, 24.526], [6.221, 2.885, 20.196], [7.889, 3.955, 20.461], [9.628, 1.746, 24.575], [2.634, 6.996, 24.576], [4.466, 4.974, 18.79], [3.64, 8.909, 15.952], [7.316, 9.162, 14.27], [9.675, 5.292, 20.91], [6.132, 9.436, 24.523], [7.883, 1.427, 22.749], [4.383, 6.674, 22.756], [2.571, 0.141, 20.885], [9.63, 0.31, 23.049], [4.554, 3.901, 20.497], [6.131, 6.993, 24.575], [9.632, 6.995, 24.574], [4.389, 9.399, 22.563], [4.38, 4.147, 22.567], [2.632, 0.31, 23.048], [8.263, 10.138, 18.44], [-0.117, 0.642, 13.223], [0.882, 1.422, 22.765], [4.283, 9.34, 20.465], [4.384, 8.143, 24.148], [9.663, 0.123, 20.933], [2.633, 9.437, 24.517], [7.882, 2.894, 24.144], [7.605, 8.718, 17.2], [6.14, 5.407, 20.926], [7.883, 4.152, 22.562], [6.137, 1.743, 24.572], [7.882, 8.144, 24.149], [9.631, 4.187, 24.519], [6.135, 0.307, 23.047], [2.476, 8.166, 20.759], [2.624, 5.27, 20.892], [9.648, 6.649, 19.219], [8.007, 9.549, 20.364], [2.204, 0.251, 14.694], [0.882, 2.895, 24.152], [3.015, 1.592, 17.022], [2.633, 5.557, 23.052], [9.628, 9.437, 24.52], [-0.044, 0.718, 16.118], [0.892, 7.837, 18.893], [0.79, 8.72, 16.355], [0.748, 1.929, 14.716], [2.962, 2.753, 20.221], [3.048, 6.861, 17.359], [0.893, 5.349, 18.929], [4.085, 0.501, 15.505], [2.843, 4.209, 16.724], [4.497, 6.436, 15.235], [9.004, 5.241, 15.466], [4.107, 2.762, 14.811], [6.349, 9.756, 15.976], [9.969, 1.813, 17.876], [9.526, 2.929, 19.984], [9.11, 7.18, 17.392], [1.167, 2.666, 18.675], [8.982, 1.821, 12.351], [1.74, 5.523, 11.661], [9.399, 2.968, 13.876], [2.423, 9.922, 12.208], [5.784, 2.625, 12.584]]}, "run_times": ["melt and quench of 2 cells with the learned potential PET-MAD, 64 runs (164 atoms): 2,503 to 6,316 s each on 4 vCPUs (AMD EPYC, Intel Xeon).", "r²SCAN relaxation, 127 runs (164 atoms): 469 to 2,619 s each on 16 vCPUs (AMD EPYC, Intel Xeon).", "HSE06 single point, 4 runs (164 atoms): 750 to 1,124 s each on 16 vCPUs (AMD EPYC, Intel Xeon)."]}